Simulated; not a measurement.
{"formula": "Ga3Cl7", "space_group": "Pna2_1", "property": "surface energy and band edges", "of": {"face": "(0 0 1)", "terminations": ["2 Cl, with Ga at 0.21 Å beneath it as cut", "Cl, with Ga at 1.25 Å beneath it as cut"]}, "method": {"name": "r²SCAN+rVV10 on a slab", "program": "dft"}, "notes": ["The cut parts a slightly buckled plane of atoms, and a face that ends in the whole plane can have very different values.", "The cut breaks 4.0 Ga–Cl (2.28 to 2.93 Å) bonds per nm², for the two new faces together.", "The slab's two sides differ, so its energy and stress are their means, and any pair of numbers is in the order of the terminations.", "The slab is bare and stoichiometric. A learned potential (PET-OMat) chose its cut.", "The remaining notes are on the crystal's structure and ground state.", "The gap of a halide in r²SCAN+rVV10 is typically 25 to 35% too narrow, by our tests."], "caution": "Some of these results are doubtful; see the notes after them.", "structure": {"cell": {"a": 11.651, "b": 8.671, "c": 10.446}, "sites": [["Ga", "4a", 0.0956, 0.1376, 0], ["Ga", "4a", 0.1151, 0.6217, 0.1088], ["Ga", "4a", 0.1757, 0.0741, 0.345], ["Cl", "4a", 0.0011, 0.8067, 0.1621], ["Cl", "4a", 0.0177, 0.1797, 0.28], ["Cl", "4a", 0.0324, 0.4555, -0.0175], ["Cl", "4a", 0.1542, 0.8713, 0.465], ["Cl", "4a", 0.2161, 0.5235, 0.2586], ["Cl", "4a", 0.2064, 0.545, 0.6886], ["Cl", "4a", 0.2427, 0.7522, -0.022]], "relaxed_in": "r²SCAN+rVV10", "starting_structure": "a measured one from the Crystallography Open Database", "slab": {"atoms": 80, "thickness_A": 20.9, "surface_cell": {"a": 8.67, "b": 11.65, "gamma": 90.0}}}, "values": {"mean_surface_energy_J_per_m2": null, "ionisation_energy_eV": null, "electron_affinity_eV": null}, "ground_state": {"method": "r²SCAN+rVV10", "program": "dft", "energy_above_hull_meV_per_atom": 14, "magnetic_order": "none"}, "notes_on_the_results": {"notes": ["As cut, the slab has an electric field inside, from a polar cut or from charge that passes between its sides, and it wasn't relaxed. Another termination of this face needn't have one. Such a field tilts a slab's levels, and makes its energy depend on its thickness. So its figures are unreliable, and none is given as a value.", "The remaining notes are on the crystal's structure and ground state.", "The crystal's relaxation moved far from the starting structure.", "Its volume ends 5% smaller than in the measured structure from which it began, which is beyond the usual error."], "on_the_method": {"known_error": "None applies, since it gives no value."}}, "run_times": {"this_property": ["The learned potential PET-OMat, first guess at the structure, which DFT may not use (40 atoms): 12 s on 4 vCPUs (Intel Xeon).", "The learned potential PET-OMat, screening and relaxations of candidate slabs, 4 runs (at most 128 atoms): from 2.1 min (1 face) to 11 min (13 faces) on 16 vCPUs (AMD EPYC), summing to 20 min.", "r²SCAN+rVV10 relaxation in a fixed cell, 7 runs (4 k-points, cell with vacuum): from 15 s (40 atoms, 6 steps) to 5.5 min (120 atoms, 9 steps) on 16 vCPUs, summing to 18 min.", "r²SCAN+rVV10 single point, 14 runs: from 17 s (40 atoms, 16 k-points) to 2.0 min (80 atoms, 6 k-points, cell with vacuum) on 16 vCPUs, summing to 11 min.", "r²SCAN+rVV10 single point with band energies, 4 runs: from 11 s (40 atoms, 8 k-points, bands at 1 k-point) to 7.8 min (120 atoms, 4 k-points, bands at 14 k-points, cell with vacuum) on 16 vCPUs (Intel Xeon), summing to 17 min.", "HSE06 single point with band energies (40 atoms, 4 k-points, bands at 1 k-point): 26 s on 32 vCPUs (Intel Xeon).", "HSE06 single point (40 atoms, 4 k-points, cell with vacuum): 1.8 min on 16 vCPUs (Intel Xeon).", "Together these used 18 vCPU-hours.", "These runs were for 6 cuts of its faces together."]}}